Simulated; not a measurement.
{"formula": "Zr3NiPd3As4", "space_group": "Pm", "property": "electric field gradients and quadrupole couplings", "method": {"name": "r²SCAN", "program": "our DFT code", "known_error": "In our tests on 74 crystals, 83 quadrupole couplings of various elements lay typically 10% from the measured ones, and within 25% four times in five, though small ones can be far off."}, "notes": ["The gradients are for atoms at rest. Vzz is the tensor's principal value of largest size. A coupling is the size of eQVzz/h, for the isotope's tabulated quadrupole moment Q (Stone, IAEA, INDC(NDS)-0833, 2021). A site's number counts its element's sites in the structure's order.", "The gradient at Ni is less sure than the known error says. In our repeats of gradients over 0.3 × 10²¹ V/m² that passed our other checks, our DFT code's and VASP's sizes differed by over a quarter at 17 of 48 sites of Ni and 12 of 44 of Ir, against 4% of all others."], "caution": "Some of these results are doubtful; see the notes after them.", "structure": {"cell": {"a": 6.625, "b": 3.903, "c": 7.525, "beta": 90.45}, "sites": [["Zr", "1a", 0, 0, 0], ["Zr", "1a", 0.4889, 0, 0.8611], ["Zr", "1b", 0.5585, 0.5, 0.4804], ["Ni", "1a", 0.4026, 0, 0.2297], ["Pd", "1a", 0.8914, 0, 0.6127], ["Pd", "1b", 0.1856, 0.5, 0.7389], ["Pd", "1b", 0.6576, 0.5, 0.1131], ["As", "1a", 0.2785, 0, 0.532], ["As", "1a", 0.7909, 0, 0.2973], ["As", "1b", 0.2706, 0.5, 0.0825], ["As", "1b", 0.7802, 0.5, 0.7991]], "relaxed_in": "r²SCAN", "starting_structure": "a calculated one from the Open Quantum Materials Database"}, "values": {"sites": {"Zr1": {"Vzz_1e21_V_per_m2": -3.93, "asymmetry": 0.43, "isotope": "91Zr", "quadrupole_coupling_size_MHz": 16.7, "highest_NQR_line_MHz": 4.85}, "Zr2": {"Vzz_1e21_V_per_m2": -3.15, "asymmetry": 0.37, "isotope": "91Zr", "quadrupole_coupling_size_MHz": 13.4, "highest_NQR_line_MHz": 3.92}, "Zr3": {"Vzz_1e21_V_per_m2": 5.56, "asymmetry": 0.91, "isotope": "91Zr", "quadrupole_coupling_size_MHz": 23.7, "highest_NQR_line_MHz": 6.36}, "Ni": {"Vzz_1e21_V_per_m2": -2.0, "asymmetry": 0.34, "isotope": "61Ni", "quadrupole_coupling_size_MHz": 7.84, "highest_NQR_line_MHz": 4.0}, "Pd1": {"Vzz_1e21_V_per_m2": null}, "Pd2": {"Vzz_1e21_V_per_m2": null}, "Pd3": {"Vzz_1e21_V_per_m2": null}, "As1": {"Vzz_1e21_V_per_m2": -2.48, "asymmetry": 0.9, "Vzz_axis": "along b", "isotope": "75As", "quadrupole_coupling_size_MHz": 18.6, "highest_NQR_line_MHz": 10.5}, "As2": {"Vzz_1e21_V_per_m2": -15.0, "asymmetry": 0.8, "Vzz_axis": "towards a neighbouring Zr", "isotope": "75As", "quadrupole_coupling_size_MHz": 113, "highest_NQR_line_MHz": 62.0}, "As3": {"Vzz_1e21_V_per_m2": 11.6, "asymmetry": 0.18, "Vzz_axis": "towards a neighbouring Pd", "isotope": "75As", "quadrupole_coupling_size_MHz": 87.0, "highest_NQR_line_MHz": 43.7}, "As4": {"Vzz_1e21_V_per_m2": 6.36, "asymmetry": 0.27, "Vzz_axis": "at 17° to its shortest bond (to Pd)", "isotope": "75As", "quadrupole_coupling_size_MHz": 47.8, "highest_NQR_line_MHz": 24.2}}}, "ground_state": {"method": "r²SCAN", "program": "our DFT code", "energy_above_hull_meV_per_atom": 19, "magnetic_order": "none"}, "notes_on_the_results": {"notes": ["In 10²¹ V/m², Vzz comes out as −2.76 (asymmetry 0.26) at Pd1, +2.14 (asymmetry 0.56) at Pd2 and +3.48 (asymmetry 0.12) at Pd3. That isn't given as a value, since it's what is left of large parts that cancel, on which our codes have disagreed.", "By Löwdin's projections, As2's p orbital along the axis of Vzz holds 1.35 electrons, and the two across it 1.22 each on average; As3's p orbital along the axis of Vzz holds 1.21 electrons, and the two across it 1.32 each on average; As4's p orbital along the axis of Vzz holds 1.27 electrons, and the two across it 1.31 each on average. These counts move charge from anions to cations, so they compare only between sites with like neighbours, and to about 0.03 electron. In our tests an imbalance of under 0.2 electron followed the gradient poorly.", "At Zr1, Zr2, Zr3 and Ni, a coarser mesh of k-points may change the gradient by up to a quarter, or by 0.04 × 10²¹ V/m² where it is small.", "Where the asymmetry is near 1, Vzz's sign and axis say little."]}, "run_times": {"this_property": ["Our DFT code, r²SCAN single point with electric field gradients, 2 runs (11 atoms): 26 s (450 k-points) and 37 s (924 k-points) on 16 vCPUs (AMD EPYC).", "Our DFT code, r²SCAN single point (11 atoms, 450 k-points): 41 s on 16 vCPUs (AMD EPYC).", "Together these used 28 vCPU-minutes."]}}